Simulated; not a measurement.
{"formula": "GeSb3Te6", "space_group": "P2_1/m", "property": "relaxed structure and formation energy", "method": {"name": "r²SCAN+rVV10", "program": "dft", "known_error": "On compounds with a large volume per atom in our tests, it missed measured formation enthalpies by 0.06 eV per atom and volumes by 1.7% on average. Its competing phases and elements may have used any of our builds. Put on one zero, their energies agreed within 0.13 meV per atom in nine of ten, but about one magnetic run in fifty ended in another state."}, "notes": ["The values with spin–orbit coupling rest on a further run, with no atom moved. All the others leave it out.", "The hull is built from a list of measured and predicted phases of these elements, in the same method. Most of those were relaxed by a learned potential and then loosely by DFT, which in a few left the potential's cell as it was.", "The states at the Fermi level are averaged over about 0.1 eV.", "A label such as Sb1 counts that element's sites, in the structure's order.", "The formation energy is relative to diamond Ge, rhombohedral Sb and trigonal Te.", "Our list of phases has no other structure of this formula, so none was compared."], "caution": "Some of these results are doubtful; see the notes after them.", "structure": {"cell": {"a": 12.851, "b": 4.112, "c": 13.24, "beta": 110.5}, "sites": [["Ge", "2e", 0.187, 0.25, 0.4662], ["Sb", "2e", 0.3519, 0.25, 0.9396], ["Sb", "2e", 0.5866, 0.25, 0.6403], ["Sb", "2e", 0.9431, 0.25, 0.1901], ["Te", "2e", 0.1305, 0.25, 0.9787], ["Te", "2e", 0.233, 0.25, 0.2806], ["Te", "2e", 0.5617, 0.25, 0.8828], ["Te", "2e", 0.6067, 0.25, 0.4313], ["Te", "2e", 0.7446, 0.25, 0.2392], ["Te", "2e", 0.9716, 0.25, 0.6059]], "relaxed_in": "r²SCAN+rVV10", "before_relaxation": {"source": "a calculated one from the Alexandria database", "space_group": "P2_1/m", "cell": {"a": 12.84, "b": 4.183, "c": 13.554, "beta": 110.52}, "sites": [["Ge", "2e", 0.1889, 0.25, 0.462], ["Sb", "2e", 0.3511, 0.25, 0.938], ["Sb", "2e", 0.5855, 0.25, 0.6424], ["Sb", "2e", 0.9445, 0.25, 0.1974], ["Te", "2e", 0.1244, 0.25, 0.9697], ["Te", "2e", 0.2335, 0.25, 0.2772], ["Te", "2e", 0.5658, 0.25, 0.888], ["Te", "2e", 0.6109, 0.25, 0.4384], ["Te", "2e", 0.7384, 0.25, 0.2376], ["Te", "2e", 0.9746, 0.25, 0.6051]]}}, "values": {"formation_energy_eV_per_atom": -0.053, "energy_above_hull_meV_per_atom": 65, "cohesive_energy_eV_per_atom": 2.8, "band_gap_eV": 0.0, "states_at_fermi_level_per_eV_per_atom": 0.34, "unenhanced_sommerfeld_coefficient_mJ_per_K2_per_mol_of_atoms": 0.8, "density_g_per_cm3": 6.1, "volume_Å3_per_atom": 32.77, "magnetic_order": "none", "formation_energy_with_spin_orbit_eV_per_atom": -0.048, "band_gap_with_spin_orbit_eV": 0.0, "states_at_fermi_level_with_spin_orbit_per_eV_per_atom": 0.32, "dimensions_of_bonding": 3, "is_polar": false, "nearest_neighbours_Å": {"Ge–Te": 2.72, "Sb–Te": 2.85}, "neighbours": {"Ge": "5 Te (1 at 2.72, 2 at 2.82 and 2 at 3.25 Å) [1 more Te at 3.83 Å]", "Sb1": "6 Te at 3.03 to 3.07 Å [SbTe₆ octahedron, angles 85 to 95°]", "Sb2": "6 Te at 2.87 to 3.34 Å [SbTe₆ octahedron, uneven bonds, angles 83 to 95°]", "Sb3": "6 Te at 2.85 to 3.49 Å", "Te1 and Te5": "3 Sb at 2.85 to 3.07 Å", "Te2": "1 Ge at 2.72 Å and 3 Sb (2 at 3.00 and 1 at 3.49 Å)", "Te3": "4 Sb (2 at 3.03, 1 at 3.04 and 1 at 3.34 Å)", "Te4": "3 Sb (1 at 2.87 and 2 at 3.11 Å) and 2 Ge at 3.25 Å", "Te6": "2 Ge at 2.82 Å (94° apart) and 2 Sb at 3.26 Å"}, "shortest_distances_of_other_pairs_Å": {"Ge–Sb": 3.89}, "lowest_mixture_of_other_formulas": [{"formula": "Sb2Te3", "space_group": "R-3m", "share_of_atoms": 0.5, "formation_energy_eV_per_atom": -0.128, "structure_is_from": "the Materials Project"}, {"formula": "GeSbTe3", "space_group": "R-3", "share_of_atoms": 0.5, "formation_energy_eV_per_atom": -0.108, "structure_is_by_analogy": true}], "energy_above_that_mixture_meV_per_atom": 65}, "notes_on_the_results": {"notes": ["DFT reaches this structure both by itself and after a learned potential has taken the relaxation's first steps. No distortion of lower symmetry was looked for, except any that an order of spins or orbitals brings, so the crystal may be unstable against one.", "In a separate calculation of its elastic constants at 0 K, a strain lowered the structure's energy, so it came out mechanically unstable. These values are for it undistorted.", "Through its 5 Te, Ge shares a face with 1 Sb, edges with 2 Ge and 3 Sb, and corners with 4 Sb. Through its 6 Te, Sb1 shares edges with 6 Sb, and corners with 3 Sb (Sb–Te–Sb 128 to 129°). Through its 6 Te, Sb2 shares edges with 3 Ge and 4 Sb, and corners with 2 Ge and 5 Sb (Sb–Te–Sb 128 to 136°). Through its 6 Te, Sb3 shares a face with 1 Ge, edges with 4 Sb, and corners with 2 Ge and 2 Sb (Sb–Te–Sb 136°).", "No lower state came from starting with parallel or opposed spins."]}, "run_times": {"relaxation_and_ground_state": ["The learned potential PET-MAD, first guess at the structure, which DFT may not use (20 atoms): 13 s on 4 vCPUs (AMD EPYC).", "r²SCAN+rVV10 single point, 7 runs (20 atoms): from 18 s (56 k-points, light settings) to 70 s (56 k-points, spin-polarised, light settings) on 4 vCPUs, summing to 5.0 min.", "r²SCAN+rVV10 single point, 3 runs (spin-polarised, light settings): from 18 s to 39 s (both of those: 20 atoms, 56 k-points) on 16 vCPUs (AMD EPYC), summing to 90 s.", "r²SCAN+rVV10 single point (20 atoms, 56 k-points, spin-polarised, light settings): 4 s on one H100 GPU.", "r²SCAN+rVV10 relaxation, 3 runs (20 atoms): from 50 s (32 k-points, 6 steps) to 2.2 min (56 k-points, 11 steps) on 4 vCPUs, summing to 4.5 min.", "r²SCAN+rVV10 relaxation (20 atoms, 140 k-points, 8 steps): 71 s on 16 vCPUs (AMD EPYC).", "r²SCAN+rVV10 single point with band energies (20 atoms, 72 k-points, bands at 117 k-points): 42 s on 16 vCPUs (AMD EPYC).", "r²SCAN+rVV10 single point with density of states (20 atoms, 36 k-points, 288-point k-mesh for the density of states): 48 s on 4 vCPUs (AMD EPYC 9R45).", "r²SCAN+rVV10+SOC single point with density of states (20 atoms, 36 k-points, 288-point k-mesh for the density of states): 84 s on 16 vCPUs (AMD EPYC).", "Together these used 2.0 vCPU-hours and 4 s of an H100."]}}